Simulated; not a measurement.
{"formula": "RbKS", "space_group": "Pnma", "property": "point defect", "of": {"defect": "interstitial H"}, "method": {"name": "r²SCAN+rVV10 supercell at one k-point, searched from several starting structures in PBEsol, corrected for its size, and set against HSE06's band edges", "program": "VASP 6.6.1, with our DFT code for the band edges and the permittivity, and pydefect 0.10.1 for the correction"}, "notes": ["Charges from +1 to −1 were calculated, in a supercell of 48 atoms whose images lie 12.4 Å apart. There, at one mean-value k-point, away from Γ, VASP relaxed ten defect structures with PBEsol, and then, with r²SCAN+rVV10, the best at each charge that the defect held. A relaxation stops, often at its first step in the second functional, once it is predicted to gain under 4 meV more in the first or 8 meV in the second, and that gain is counted. One that runs out of steps may have up to 50 meV left. The size correction (after Kumagai and Oba) uses a static permittivity of 7.3 to 8.0 by axis.", "Only its likeliest places were calculated, so a lower one may have been missed. Only the nearest neighbours are listed, so longer bonds may be left out. HSE06 often makes so wide a gap too narrow, by a few tenths of an eV or, in the widest, by over 2 eV, so levels may lie further from one edge or both than is given, and one just inside the true gap may be missed. The edges' error also passes into the formation energies of charged states, and of those with a shallow or localised carrier.", "The remaining notes are on the crystal's structure and ground state.", "The gap in r²SCAN+rVV10 is typically 20 to 30% too narrow, by our tests."], "caution": "Some of these results are doubtful; see the notes after them.", "values": {"host_band_gap_eV": 3.41, "stable_charges": [1, 0, -1], "transition_levels": [{"charges": "+1/0", "above_valence_band_eV": 1.99, "below_conduction_band_eV": 1.42, "kind": "electron localised at the defect"}, {"charges": "0/-1", "above_valence_band_eV": null, "below_conduction_band_eV": null}], "formation_energy_with_fermi_level_at_valence_band_top_eV": {"+1": -0.39, "0": 1.6, "-1": 4.31}, "formation_energy_with_fermi_level_in_mid_gap_eV": 1.31, "growth_for_these_energies": {"favours_the_defect": "most", "chemical_potentials_from_elements_at_0_K_eV": {"H": -0.71}, "in_equilibrium_with": ["H₂ gas at 1000 K and 1 bar"]}, "unpaired_electrons": {"+1": 0, "0": 1, "-1": 0}, "capture_of_a_carrier": {"charge_before": 0, "captures": "hole", "zero_phonon_line_eV": 1.99, "relaxation_energy_eV": 1.6, "mean_phonon_energy_meV": 136, "huang_rhys_factor": null, "classical_barrier_to_nonradiative_capture_eV": 0.02, "emission_peak_if_radiative_eV": null, "emission_width_at_300_K_eV": null}}, "structure": {"cell": {"a": 8.135, "b": 4.977, "c": 9.38}, "sites": [["Rb", "4c", 0.0209, 0.25, 0.1821], ["K", "4c", 0.1502, 0.25, 0.576], ["S", "4c", 0.2635, 0.25, 0.8923]], "relaxed_in": "r²SCAN+rVV10", "starting_structure": "a calculated one from the Materials Project"}, "ground_state": {"method": "r²SCAN+rVV10", "program": "our DFT code", "energy_above_hull_meV_per_atom": 0, "magnetic_order": "none"}, "notes_on_the_results": {"notes": ["Aligned by the mean electrostatic potential, HSE06's valence-band top lies 0.42 eV below r²SCAN+rVV10's, and its conduction-band bottom 0.11 eV above r²SCAN+rVV10's, whose gap is 2.88 eV with the supercell's settings. Unless it is said below, a deep level stays put while those edges move, so its depth changes by that edge's shift.", "At the level (+1/0) the electron is localised in an antibonding orbital around one S (one with 1 H, 4 K and 5 Rb neighbours). Its energy is taken from the orbital that it fills, in the distorted cell with that orbital empty, since r²SCAN would spread it out, and moves with the conduction-band bottom from r²SCAN to HSE06. The level (0/−1) isn't settled, since if the localised electron comes out too deep, it comes out too near the conduction band. The crossing (+1/−1) doesn't depend on that, and lies 2.35 eV above the valence-band top.", "At a charge of +1, it has 1 S at 1.36 Å. At a charge of −1, it has 2 K at 2.48 to 2.75 Å and 3 Rb at 2.63 Å. At a charge of 0 the defect has the localised electron. 42% of its orbital is on one S, with 24% on one H and 7% on one K nearby. The S's bond to H, of 1.36 Å, lengthens by 0.39 Å, its 4 bonds to K, of 3.18 to 3.26 Å, shorten by between 0.04 and 0.09 Å, and its 5 bonds to Rb, of 3.54 to 3.74 Å, shorten by between 0.02 and 0.15 Å.", "At a charge of 0 the defect can capture a hole from the valence-band top, which frees 1.99 eV. The atoms then move, by 4.3 amu^½ Å in mass-weighted distance, and give 1.60 eV to phonons, so the emission peaks at 0.39 eV. Of that relaxation, 0.25 eV is the correction for the cell's size, mostly for the ions' polarisation beyond it. The motion and its forces are only those within the cell. By the forces that set off that motion, the phonons' mean energy is 136 meV, and so the Huang–Rhys factor is 12. That makes the band 1.10 eV wide at half its height in the cold, and 1.11 eV at 300 K. The two states' parabolas cross 0.02 eV up, which is the classical barrier to capture without light. Any error in HSE06's gap passes into these energies. Stiff modes rule the phonons' mean energy, and far softer ones the atoms' motion, so that Huang–Rhys factor can't be trusted. By these energies so much of what the capture frees goes to phonons that it would hardly give light, so its peak and width are only for information. The hole is taken from its band's edge, though by this method it first traps itself in this crystal, by 0.30 eV, which would lower the zero-phonon line by as much. In our tests in GaN, this method's emission peaks were 0.15 to 0.9 eV too low.", "These numbers aren't settled, and are only for information. Counted from the valence-band top, the runs put the level (0/−1) at 2.71 eV.", "H₂ is taken as no richer than at 1000 K and 1 bar, and all else is at 0 K. Steam and hydrogen's other gaseous compounds are counted only as solids at 0 K, so in a crystal that hydrogen reduces easily the true formation energy is higher. With the Fermi level less than 0.39 eV above the valence-band top its energy is below zero, so it would form until it had pushed the Fermi level back.", "The remaining notes are on the crystal's structure and ground state.", "Learned potentials relaxed some other structures of this formula and put them higher, and DFT didn't calculate them, so one may still be lower."], "on_the_method": {"known_error": "This sort of defect wasn't checked systematically, but donors' levels deeper than 0.1 eV were 0.4 eV from measured ones on average, and anion vacancies' 0.6 eV; formation energies were 0.5 eV off for Schottky and Frenkel pairs, nearly all in halides, and a like calculation of neutral oxygen vacancies was 0.8 eV off."}}, "run_times": {"this_property": ["Our DFT code, r²SCAN single point, 2 runs (12 atoms): 12 s (24 k-points) and 26 s (108 k-points) on 4 vCPUs (AMD EPYC).", "Our DFT code, r²SCAN single point with band energies (12 atoms, 24 k-points, bands at 54 k-points): 8 s on 16 vCPUs (AMD EPYC).", "Our DFT code, r²SCAN single point with band energies (12 atoms, 24 k-points, bands at 4 k-points): 13 s on 4 vCPUs (AMD EPYC).", "Our DFT code, HSE06 single point (12 atoms, 45 k-points): 69 s on 16 vCPUs (AMD EPYC).", "Our DFT code, r²SCAN single point with band energies (12 atoms, 54 k-points, bands at 4 k-points): 10 s on 4 vCPUs (AMD EPYC).", "Our DFT code, r²SCAN DFPT Γ-point phonons, permittivity and Born charges with their ground state (12 atoms, 54 k-points, further k-points of its own for the field's response): 37 s on 16 vCPUs (AMD EPYC).", "pydefect, finite-size charge corrections, 16 runs: 2 to 3 s each on 4 vCPUs (AMD EPYC), summing to 37 s.", "Its runs, timed or not, include those on the perfect crystal, and any on an element, but not those behind its hull of competing phases."]}}